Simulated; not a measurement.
{"material": "amorphous SiO₂/largely crystalline HfO₂ with an oxide layer of 75% Lu and 25% Ba", "family": "dipole layers between amorphous silica and largely crystalline hafnia", "design": {"dopant": "Lu", "codopant": "Ba", "share": 25}, "added_cations_1e14_per_cm2": {"Ba": 1.81, "Lu": 5.44}, "method": "Learned potentials made this structure. NEP89 quenched the two films, and PET-MAD relaxed them, and then, with every mass set to 25 u, melted the middle of the stack at 5000 K, held it at 3200 K for 4.5 ps, cooled it to 1400 K in 9 ps and then to 100 K, and relaxed it. r²SCAN at 500 eV (PAW, Γ point, dipole correction) then relaxed it for up to 12 steps, towards 0.12 eV/Å. Atoms tagged 0 stayed where the potentials put them, and those tagged 2 moved as one body. The undoped stacks' and crystalline oxides' values were calculated beforehand in the DFT code, with the same PAW files. A threshold shift is the vacuum step of a blank, which is the same stack with a layer of HfO₂, less this stack's.", "check_against_measurements": "This method missed its check: for six elements, differences between mean shifts were 0.32 V off, where 0.25 was allowed and predicting no change gives 0.44. That supports a large change's direction, and not its size. The other quantities are unchecked. No measured shift was compared for Ba. No measured shift was compared for Lu.", "limits": "There is no silicon channel, gate metal or fixed charge, and the layer was put at the interface by hand. The potentials have no explicit long-range electrostatics. PET-MAD's energies favour large dipoles more than r²SCAN's do, so it probably exaggerates differences between layers. The slab's free faces can set its gap. The melt's height is fixed by an assumed volume for each oxide, which the added thickness mostly repeats.", "note": "This is one small glass. Its step scatters from glass to glass by 0.6 to 1.2 V, depending on the layer, so only the mean of many is a prediction. A state's shares are as the DFT code divides it among the atoms, and another division would give other shares.", "zero_of_the_shifts": "The blank only adds HfO₂ to HfO₂, which should shift nothing, yet its vacuum step lies 0.26 ± 0.05 V from that of the stack with no layer, for an unknown cause. So the zero of these shifts is unsure by about that much, and those from the blank were mostly more negative than the measured ones.", "threshold_shift_of_all_cells_V": {"mean": -0.548, "standard_error": 0.073, "cells": 128, "mean_from_the_stack_with_no_layer": -0.284}, "r2SCAN": {"vacuum_step_hafnia_less_silica_eV": -2.033, "slab_gap_eV": 3.984, "highest_filled_state_shares": {"O": 0.88, "Si": 0.01, "Hf": 0.01, "Lu": 0.1, "Ba": 0.0}, "lowest_empty_state_shares": {"O": 0.39, "Si": 0.0, "Hf": 0.6, "Lu": 0.01, "Ba": 0.0}, "threshold_shift_V": 0.208, "largest_force_left_eV_per_angstrom": 0.104, "dopants": {"Ba": {"effective_coordination_number": 5.65, "oxygen_bond_angstrom": 2.787, "share_of_its_oxygens_on_Si": 0.42, "share_of_its_oxygens_on_Hf": 0.75}, "Lu": {"effective_coordination_number": 4.74, "oxygen_bond_angstrom": 2.199, "share_of_its_oxygens_on_Si": 0.4, "share_of_its_oxygens_on_Hf": 0.64}}, "Si_O_Si_bridges": 41, "oxygens_on_one_Si": 14, "O_O_bonds": 0}, "structure_from_the_learned_potentials": {"cell_angstrom": [10.5, 10.5, 29.0], "elements": "O Si O O O O O O Si Si O O O Si O O O Si O O Si O O O Si Si O Si Si Si Si O O O O O O Si Si O Si O Si O O O O O Si Si O O O Si O O O Si O O Si O Si O O Si Si O O O O O Hf O O O Hf O O O O O O O O O Hf O Hf O O O O O O O Hf O O O O O Hf O Hf O O O Hf O Hf Hf Hf O O O Hf O Hf Hf O O O Hf Hf O Hf O Hf O O Hf O O O Hf O Hf Hf Hf O Hf O O O Lu O Ba O O O O O O Lu Lu Lu O O Ba Lu Lu O", "tags": "1100001100011111010100011011000110001000100101011100010010010101011010002121112222112222121221221112211112122222121211112112212221221111121221111111111111111111111", "positions_angstrom": [[10.117, 4.508, 11.914], [0.847, 1.112, 9.25], [7.84, 9.416, 5.606], [8.157, 5.403, 7.396], [1.144, 0.239, 5.853], [3.814, 4.537, 5.594], [7.024, 8.767, 10.242], [6.922, 0.815, 9.585], [5.002, 1.686, 6.128], [2.759, 5.348, 6.556], [5.724, 2.92, 5.383], [5.103, 9.941, 13.502], [4.609, 10.062, 9.922], [3.174, 9.94, 10.754], [7.47, 4.683, 12.256], [5.008, 4.543, 12.734], [7.448, 3.324, 8.904], [8.786, 5.277, 11.385], [1.737, 1.59, 7.975], [9.816, 0.242, 14.059], [8.158, 5.497, 5.768], [0.932, 2.723, 5.655], [3.029, 6.828, 5.975], [8.975, 5.085, 9.798], [8.417, 8.379, 11.026], [9.995, 9.21, 8.659], [9.722, 8.561, 10.09], [0.217, 2.959, 11.744], [6.322, 9.556, 6.172], [4.019, 7.942, 6.59], [8.679, 4.283, 8.446], [5.048, 5.788, 10.008], [10.462, 8.091, 13.983], [1.177, 5.092, 6.455], [6.14, 9.698, 7.79], [0.122, 8.522, 5.61], [7.985, 1.026, 17.995], [4.744, 5.787, 8.452], [5.435, 4.437, 5.837], [9.903, 0.354, 8.708], [3.893, 0.521, 13.502], [5.652, 0.36, 5.512], [0.051, 3.935, 6.233], [4.48, 2.056, 13.603], [9.838, 3.474, 7.628], [5.363, 2.67, 10.319], [8.956, 8.503, 7.646], [1.838, 0.049, 10.005], [9.303, 9.17, 13.795], [6.242, 2.229, 9.057], [4.578, 7.365, 8.027], [5.369, 8.294, 5.758], [9.338, 4.465, 5.279], [6.305, 5.342, 13.353], [8.583, 6.984, 5.368], [2.973, 9.179, 6.5], [0.533, 2.399, 10.227], [1.333, 9.26, 6.457], [5.412, 1.902, 7.674], [1.439, 2.836, 12.776], [9.041, 8.372, 6.024], [3.094, 8.412, 11.204], [1.845, 1.586, 6.355], [8.54, 6.857, 11.607], [5.596, 4.886, 7.399], [8.998, 1.648, 13.661], [6.145, 9.898, 9.398], [3.397, 1.702, 5.946], [8.603, 9.322, 12.316], [3.217, 5.222, 8.139], [0.969, 8.95, 8.013], [6.674, 5.241, 5.138], [6.444, 7.751, 23.435], [8.686, 3.872, 17.905], [10.4, 6.012, 23.809], [5.935, 6.928, 13.207], [6.044, 8.635, 14.729], [8.84, 2.455, 20.169], [2.342, 9.509, 23.856], [5.147, 9.5, 23.805], [2.66, 4.253, 22.032], [10.441, 4.264, 21.845], [3.674, 9.643, 20.251], [3.52, 2.52, 20.072], [2.343, 6.003, 23.85], [7.916, 0.754, 22.044], [6.442, 0.752, 23.432], [7.588, 9.505, 23.862], [9.695, 1.988, 18.275], [10.447, 0.755, 21.848], [2.812, 0.275, 14.777], [10.392, 2.516, 23.799], [2.666, 0.754, 22.041], [0.624, 0.743, 19.211], [5.197, 7.745, 21.847], [7.919, 7.758, 22.051], [3.478, 9.533, 16.368], [0.762, 5.637, 15.701], [6.414, 5.75, 19.355], [5.19, 4.25, 21.839], [2.336, 2.508, 23.851], [2.575, 5.962, 12.87], [2.543, 0.77, 19.696], [8.677, 9.585, 20.25], [0.891, 1.71, 15.426], [10.449, 7.77, 21.856], [4.001, 7.795, 17.768], [7.913, 4.26, 22.039], [3.781, 6.002, 22.322], [7.584, 2.505, 23.85], [9.031, 6.008, 22.335], [1.193, 4.257, 23.428], [1.914, 4.541, 16.829], [5.196, 0.747, 21.844], [1.482, 8.496, 19.348], [5.146, 5.996, 23.801], [4.536, 7.952, 19.671], [3.96, 7.886, 15.152], [0.484, 6.844, 19.635], [4.647, 6.362, 16.505], [5.141, 2.503, 23.798], [8.038, 8.846, 14.769], [1.317, 5.497, 18.568], [1.198, 7.758, 23.439], [1.193, 0.757, 23.433], [0.669, 2.917, 17.16], [3.782, 9.504, 22.327], [7.588, 6.001, 23.86], [9.026, 2.509, 22.325], [3.854, 6.078, 20.227], [10.398, 9.516, 23.819], [3.777, 2.504, 22.321], [1.572, 8.666, 16.422], [3.275, 5.419, 15.41], [6.193, 8.997, 19.373], [7.863, 4.249, 19.613], [5.42, 9.986, 16.145], [6.438, 4.252, 23.427], [0.48, 9.399, 17.87], [9.035, 9.508, 22.339], [2.667, 7.756, 22.044], [4.692, 4.294, 19.587], [4.074, 4.681, 17.725], [9.081, 5.997, 20.194], [2.914, 0.281, 17.839], [7.883, 7.775, 19.587], [9.418, 2.048, 12.155], [8.774, 5.941, 15.891], [7.401, 1.691, 13.738], [9.705, 7.788, 18.272], [2.404, 3.0, 15.455], [6.387, 7.16, 16.175], [9.73, 2.612, 14.768], [6.249, 3.031, 19.395], [6.051, 2.677, 12.236], [1.801, 7.09, 14.521], [4.156, 6.71, 11.677], [6.632, 4.772, 14.813], [3.189, 0.425, 12.061], [6.368, 2.031, 16.134], [3.036, 3.981, 13.624], [7.157, 0.561, 19.873], [10.424, 0.527, 16.768]]}, "structure_after_r2SCAN": {"cell_angstrom": [10.5, 10.5, 29.0], "elements": "O Si O O O O O O Si Si O O O Si O O O Si O O Si O O O Si Si O Si Si Si Si O O O O O O Si Si O Si O Si O O O O O Si Si O O O Si O O O Si O O Si O Si O O Si Si O O O O O Hf O O O Hf O O O O O O O O O Hf O Hf O O O O O O O Hf O O O O O Hf O Hf O O O Hf O Hf Hf Hf O O O Hf O Hf Hf O O O Hf Hf O Hf O Hf O O Hf O O O Hf O Hf Hf Hf O Hf O O O Lu O Ba O O O O O O Lu Lu Lu O O Ba Lu Lu O", "tags": "1100001100011111010100011011000110001000100101011100010010010101011010002121112222112222121221221112211112122222121211112112212221221111121221111111111111111111111", "positions_angstrom": [[10.271, 4.556, 11.899], [0.848, 1.098, 9.242], [7.84, 9.416, 5.606], [8.157, 5.403, 7.396], [1.144, 0.239, 5.853], [3.814, 4.537, 5.594], [6.993, 8.72, 10.188], [6.867, 0.818, 9.633], [5.002, 1.686, 6.128], [2.759, 5.348, 6.556], [5.724, 2.92, 5.383], [5.25, 10.002, 13.248], [4.569, 9.974, 9.834], [3.166, 9.962, 10.709], [7.658, 4.7, 12.403], [5.157, 4.58, 12.59], [7.448, 3.324, 8.904], [8.902, 5.288, 11.4], [1.737, 1.59, 7.975], [9.913, 0.312, 13.743], [8.158, 5.497, 5.768], [0.932, 2.723, 5.655], [3.029, 6.828, 5.975], [9.01, 5.025, 9.822], [8.387, 8.364, 10.975], [9.995, 9.21, 8.659], [9.72, 8.577, 10.092], [0.189, 2.948, 11.739], [6.322, 9.556, 6.172], [4.019, 7.942, 6.59], [8.679, 4.283, 8.446], [5.126, 5.805, 9.983], [10.551, 8.139, 13.648], [1.177, 5.092, 6.455], [6.14, 9.698, 7.79], [0.122, 8.522, 5.61], [8.028, 1.016, 17.567], [4.744, 5.787, 8.452], [5.435, 4.437, 5.837], [9.903, 0.354, 8.708], [4.042, 0.578, 13.293], [5.652, 0.36, 5.512], [0.051, 3.935, 6.233], [4.612, 2.117, 13.433], [9.838, 3.474, 7.628], [5.335, 2.729, 10.27], [8.956, 8.503, 7.646], [1.804, 0.001, 9.975], [9.398, 9.234, 13.616], [6.228, 2.239, 9.042], [4.578, 7.365, 8.027], [5.369, 8.294, 5.758], [9.338, 4.465, 5.279], [6.366, 5.402, 13.29], [8.583, 6.984, 5.368], [2.973, 9.179, 6.5], [0.575, 2.372, 10.258], [1.333, 9.26, 6.457], [5.412, 1.902, 7.674], [1.322, 2.682, 12.881], [9.041, 8.372, 6.024], [3.063, 8.492, 11.326], [1.845, 1.586, 6.355], [8.586, 6.854, 11.56], [5.596, 4.886, 7.399], [8.972, 1.68, 13.586], [6.123, 9.885, 9.384], [3.397, 1.702, 5.946], [8.471, 9.327, 12.256], [3.217, 5.222, 8.139], [0.969, 8.95, 8.013], [6.674, 5.241, 5.138], [6.403, 7.78, 22.995], [8.69, 3.882, 17.446], [10.36, 6.042, 23.369], [6.134, 6.991, 13.081], [6.256, 8.782, 14.57], [8.893, 2.493, 19.723], [2.301, 9.538, 23.416], [5.106, 9.53, 23.365], [2.62, 4.283, 21.592], [10.4, 4.294, 21.405], [3.62, 9.694, 19.836], [3.514, 2.568, 19.642], [2.302, 6.032, 23.41], [7.876, 0.784, 21.604], [6.402, 0.781, 22.992], [7.548, 9.534, 23.422], [9.736, 1.998, 17.797], [10.407, 0.785, 21.408], [2.939, 0.296, 14.515], [10.352, 2.545, 23.359], [2.626, 0.783, 21.601], [0.613, 0.74, 18.802], [5.157, 7.775, 21.407], [7.878, 7.788, 21.611], [3.58, 9.483, 16.04], [0.872, 5.629, 15.295], [6.415, 5.715, 18.888], [5.149, 4.28, 21.399], [2.296, 2.537, 23.411], [2.673, 5.912, 12.544], [2.516, 0.824, 19.292], [8.632, 9.548, 19.8], [1.035, 1.817, 15.035], [10.408, 7.799, 21.416], [4.06, 7.727, 17.352], [7.872, 4.289, 21.599], [3.74, 6.032, 21.882], [7.543, 2.534, 23.41], [8.99, 6.038, 21.895], [1.152, 4.286, 22.989], [2.028, 4.593, 16.499], [5.155, 0.776, 21.404], [1.545, 8.472, 18.905], [5.105, 6.026, 23.361], [4.443, 7.992, 19.252], [4.203, 7.9, 14.797], [0.466, 6.885, 19.224], [4.885, 6.306, 16.088], [5.101, 2.533, 23.358], [8.27, 8.931, 14.744], [1.313, 5.524, 18.202], [1.158, 7.788, 22.999], [1.153, 0.787, 22.993], [0.785, 2.974, 16.823], [3.742, 9.533, 21.887], [7.548, 6.031, 23.42], [8.986, 2.538, 21.885], [3.842, 6.091, 19.804], [10.358, 9.546, 23.38], [3.736, 2.534, 21.881], [1.68, 8.625, 15.988], [3.379, 5.477, 15.045], [6.121, 9.026, 18.988], [7.905, 4.249, 19.162], [5.496, 10.082, 15.912], [6.398, 4.282, 22.987], [0.586, 9.42, 17.408], [8.994, 9.538, 21.899], [2.627, 7.786, 21.604], [4.742, 4.327, 19.188], [4.142, 4.682, 17.324], [9.033, 6.048, 19.73], [2.896, 0.226, 17.466], [7.824, 7.785, 18.958], [9.256, 2.21, 12.064], [8.929, 6.053, 15.592], [7.386, 1.636, 13.723], [9.766, 7.821, 17.793], [2.611, 3.026, 15.218], [6.574, 7.375, 16.078], [9.693, 2.637, 14.679], [6.279, 3.012, 18.97], [6.214, 2.687, 12.111], [1.9, 7.12, 14.159], [4.292, 6.83, 11.601], [6.398, 4.99, 14.862], [3.29, 0.588, 11.876], [6.235, 2.194, 16.012], [3.148, 3.992, 13.367], [7.159, 0.542, 19.422], [10.569, 0.555, 16.341]]}, "run_times": ["melt and quench of 2 cells with the learned potential PET-MAD, 64 runs (163 atoms): 1,997 to 6,034 s each on 4 vCPUs (AMD EPYC, Intel Xeon).", "r²SCAN relaxation, 128 runs (163 atoms): 150 to 2,032 s each on 16 vCPUs (AMD EPYC, Intel Xeon).", "HSE06 single point, 4 runs (163 atoms): 460 to 1,134 s each on 16 vCPUs (AMD EPYC, Intel Xeon)."]}